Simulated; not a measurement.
{"formula": "CaNbVIr2", "space_group": "I-4m2", "property": "plasma frequency and Fermi velocity", "method": {"name": "r²SCAN", "program": "The DFT code and BoltzTraP2 26.3.1", "known_error": "In our tests on 28 metals, its plasma frequencies missed the measured ones by 13% in the median and were mostly too high, most of all in the magnets Fe and FeSn, at 1.7 and 2.6 times the measured."}, "notes": ["BoltzTraP2 interpolated the bands from 525 irreducible k-points. The sums over the Fermi surface are at 300 K, without spin–orbit coupling. The plasma frequency is Drude's, unscreened. All electrons are taken to have one mean free path λ, which isn't calculated. Correlations that make electrons heavier are left out.", "These are the figures of the magnetic order that is given, and can change much with that order."], "caution": "The crystal's structure or ground state is in some doubt; see the notes after the results.", "structure": {"cell": {"a": 4.341, "c": 10.304}, "sites": [["Ca", "2a", 0, 0, 0], ["Nb", "2c", 0, 0.5, 0.25], ["V", "2d", 0, 0.5, 0.75], ["Ir", "4e", 0, 0, 0.3743]], "relaxed_in": "r²SCAN", "starting_structure": "a calculated one from the Alexandria database"}, "values": {"plasma_frequency_eV": 3.11, "rms_fermi_velocity_1e5_m_per_s": 3.37, "resistivity_times_mean_free_path_1e-16_ohm_m2": 18.6, "lowest_plasma_frequency_eV": 3.1, "highest_plasma_frequency_eV": 3.14, "resistivity_times_mean_free_path_along_best_axis_1e-16_ohm_m2": 16.1, "resistivity_times_mean_free_path_along_worst_axis_1e-16_ohm_m2": 20.2, "spin_polarisation_of_current_percent": 10}, "ground_state": {"method": "r²SCAN", "program": "dft", "energy_above_hull_meV_per_atom": 67, "magnetic_order": "ferromagnetic", "kind_of_order_is_decided_in_this_method": false}, "notes_on_the_results": {"notes": ["The plasma frequency is 3.10 eV in the ab plane and 3.14 along c, with a root mean square of 3.11.", "The resistivity times λ is 20.2 × 10⁻¹⁶ Ω m² in the ab plane and 16.1 along c, with a harmonic mean of 18.6.", "The mean plasma frequency is 2.31 eV for the majority spin and 2.09 eV for the minority spin, which add in squares. In these sums the two spins have 0.42 and 0.21 states per eV and atom, with root-mean-square velocities of 3.06 and 3.91 × 10⁵ m/s. With one relaxation time, the current's spin polarisation is 10%, in favour of the majority spin.", "The remaining notes are on the crystal's structure and ground state.", "The magnetic order is undecided, since the lowest states are too close to rank with confidence. DFT often gives a metal weak moments that the real one lacks, so this one's may not be real."]}, "run_times": {"this_property": ["r²SCAN single point with band energies (5 atoms, 864 k-points, bands at 89 k-points, spin-polarised): 48 s on 4 vCPUs (Intel Xeon).", "r²SCAN single point with band energies, 4 runs (5 atoms, 864 k-points, spin-polarised): from 13 s (bands at 180 k-points) to 21 s (bands at 320 k-points) on 16 vCPUs, summing to 73 s.", "BoltzTraP2, band interpolation and Boltzmann transport, 3 runs (5 atoms, 9 bands): from 5 s (89 irreducible k-points) to 6 s (525 irreducible k-points) on 4 vCPUs (Intel Xeon), summing to 17 s.", "Together these used 24 vCPU-minutes."]}}